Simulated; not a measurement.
{"property": "core-level binding energies and their shifts (XPS)", "surface": "Ir(111), with a quarter layer of O in fcc hollows (2×2)", "species": "AlMe2(OiPr) (isopropoxodimethylaluminium), adsorbed whole. Its Al is bonded to 1 O of the surface; its O is bonded to 1 Ir of the surface.", "structure_from": "r²SCAN+rVV10 in our DFT code relaxed it, after a search with a learned potential. It's the lowest structure found in which the adsorbate stays whole, but the search also met a lower product of a reaction. In that functional it lies at -2.42 eV from the clean slab and the free adsorbate.", "series": ["Core levels after adsorption of compounds of Al on Ir(111), with a quarter layer of O in fcc hollows (2×2), changing the ligands", "Core levels after adsorption of AlMe2(OiPr) on metals with adsorbed O, changing the metal, with its usual cover of O"], "slab": "The slab was cut from the bulk crystal, with 4 atomic layers. The lowest 2 are held at the bulk's places. Here its cell has 64 Ir, 5 O, Al, 5 C and 13 H in all, on 1.02 nm², which makes 0.98 of the added species per nm².", "definition": "A binding energy is the energy that takes one electron out of that atom's core shell, with the other electrons relaxed and the nuclei held, as in the main line of an X-ray photoelectron spectrum (XPS). It counts from the Fermi level. For a shift from a gas, the clean face's work function is added. A shift is this line less the other, so that a positive one is a higher binding energy. Its initial-state part is the change in the depth of the shell's Kohn–Sham level without a hole, and its final-state part is the rest, which is negative where the hole is better screened. Satellites, multiplets and vibrations are left out.", "method": "Plane-wave PAW DFT in VASP 6.6.1, in r²SCAN, RPBE and PBEsol, all on that one structure, with a cutoff of 450 eV, real-space projectors, Gaussian smearing of 0.15 eV, a shifted 3×3 mesh, and the Coulomb kernel cut off across the vacuum. The PAW files are Ir, O, Al_GW, C and H. Each energy is the difference of two self-consistent total energies, with and without the hole (ΔSCF). The hole is spherical and has no spin, and the rest of the core is frozen. The runs have no spin. The electron goes to the Fermi level. Our own classical correction, for a charge and its mirror image with the calculated dipole, takes out the repulsion of the hole's periodic images. Charges are Bader's, from critic2, and count the hole's own. They're only a rough guide to a shift, since a hole makes its atom's basin swell, and the border between two atoms of one element moves easily. So a species' gain of Bader electrons overstates what the hole draws from the slab, most of all where its atom is bonded to the surface. A bond here is a distance within about 0.4 Å of the sum of two covalent radii.", "scale": "The calculation gives only differences, so each functional is made to match one measured line of each element, which no shift depends on: Al 2p3/2 at 72.7 eV from the Fermi level in aluminium (as given by Preobrajenski et al., 2021); O 1s at 539.9 eV in H2O gas (as given by Ozaki et al., 2016); C 1s at 290.84 eV in CH4 gas (as given by Wang and Chong, 2025); Ir 4f7/2 at 60.8 eV from the Fermi level in iridium (as given by the X-Ray Data Booklet).", "known_errors": "Our lab check was on faces of metals, clean and with atoms or small molecules. r²SCAN missed 19 measured shifts of the substrate's own top atoms by 0.07 eV on average, or 20% of their mean size (RPBE by 0.06 eV and PBEsol by 0.06 eV), and by 0.1 at most, and had the right sign in 15 of the 15 of 0.2 eV or more. It missed 34 binding energies by 0.20 eV on average, or 0.05% (RPBE by 0.26 eV and PBEsol by 0.27 eV), and by 0.7 at most. In a change of those from one species or surface to another it missed by 0.29 eV, or 23% of the changes' mean size. That met our own marks. It had no case like this one, with such a species on this sort of substrate, so these values' errors may be larger. The scale of Al is set in a metallic crystal, and carries over to other materials less well. On such scales r²SCAN's binding energies of gases were off from measurements by -0.1 to +0.1 eV for Sn, -1.2 to -0.3 eV for Ti, -1.1 to -0.3 eV for Cr, +0.3 to +0.4 eV for Fe and +0.2 to +0.9 eV for Co (at most 0.3%), and no other element was tested. A distance between such a line and another element's has that error too, and shifts between like compounds should be surer. On the molecules by which we chose the PAW files, r²SCAN's shifts differed on average from those of all-electron PySCF, whose whole core relaxes, by 0.15 eV for Al (6%; 6 molecules; 0.09 eV in the final-state part alone), 0.03 eV for O (2%; 8 molecules; 0.05 eV in the final-state part alone) and 0.05 eV for C (1%; 10 molecules; 0.03 eV in the final-state part alone). No all-electron calculation has tested the frozen core of Ir. In tests on Al, Cu or Ru, a line moved by 0.02 eV on average and 0.07 at most with the holes twice as far apart, at the same coverage (6 holes, in PBEsol); by 0.01 eV on average and 0.02 at most with a finer k-mesh (6 holes, in PBEsol); by 0.04 eV on average and 0.14 at most with a cutoff of 600 eV and exact projectors (6 holes, in r²SCAN). At the top of a tall species the holes' distance moved one by 0.11 eV. No thicker slab of a metal was tested. No shift of a surface species from a free molecule was checked against measurements, and such a one also has the error of the face's vacuum level. The lines are for this coverage, and include the field of the species in the other cells. In three PBEsol tests outside metals, a quarter of the coverage moved a line by 0.14 to 0.37 eV, or 14 to 27% of the species' change to the vacuum level. A line also depends on its structure: bonds 0.02 Å shorter moved one molecule's Hf 4f by 0.22 eV.", "substrate": {"about": "Its own lines are of a hole in a supercell of 64 atoms of the bulk crystal, at the slab's calculated lattice. The scales' crystals have lattices of their own, so even a pure metal's line can differ a little from the one that sets its scale.", "binding_energy_eV": {"Ir 4f7/2": {"r²SCAN": 60.81, "RPBE": 60.81, "PBEsol": 60.81}}, "clean_face's_work_function_eV": {"r²SCAN": 5.71, "RPBE": 5.47, "PBEsol": 5.73}, "work_function_with_the_species_in_r²SCAN_eV": 5.31}, "lines": [{"line": "Al 2p3/2", "atom": "Al1", "which_is": "Al in AlMe2(OiPr), bonded to O and 2 C, and to O of the surface", "atoms_like_it_with_itself": 1, "bond_lengths_ang": {"O": [1.87], "C": [1.96, 1.96], "surface O": [1.86]}, "height_over_the_clean_face's_outermost_heavy_atom_ang": 1.7, "binding_energy_eV": {"r²SCAN": 72.33, "RPBE": 72.46, "PBEsol": 72.31}, "shifts": [{"from": "free AlMe2(OiPr)'s Al bonded to O and 2 C", "eV": {"r²SCAN": -1.4, "RPBE": -1.41, "PBEsol": -1.33}, "initial-state_part_in_r²SCAN_eV": 0.59, "final-state_part_in_r²SCAN_eV": -1.99}], "in_r²SCAN": {"bader_charge_without_and_with_the_hole_e": [2.35, 2.56], "species'_gain_of_bader_electrons_with_the_hole": 0.39, "correction_for_the_hole's_images_already_included_eV": -0.1}}, {"line": "O 1s", "atom": "O2", "which_is": "O in AlMe2(OiPr), bonded to C and Al, and to Ir of the surface", "atoms_like_it_with_itself": 1, "bond_lengths_ang": {"C": [1.47], "Al": [1.87], "surface Ir": [2.13]}, "height_over_the_clean_face's_outermost_heavy_atom_ang": 1.0, "binding_energy_eV": {"r²SCAN": 530.55, "RPBE": 530.63, "PBEsol": 530.76}, "shifts": [{"from": "free AlMe2(OiPr)'s O bonded to C and Al", "eV": {"r²SCAN": -0.53, "RPBE": -0.6, "PBEsol": -0.42}, "initial-state_part_in_r²SCAN_eV": 2.26, "final-state_part_in_r²SCAN_eV": -2.79}], "in_r²SCAN": {"bader_charge_without_and_with_the_hole_e": [-1.22, -0.77], "species'_gain_of_bader_electrons_with_the_hole": 0.41, "correction_for_the_hole's_images_already_included_eV": -0.05}}, {"line": "C 1s", "atom": "C3", "which_is": "C in AlMe2(OiPr), bonded to H, O and 2 C", "atoms_like_it_with_itself": 1, "bond_lengths_ang": {"H": [1.09], "O": [1.47], "C": [1.52, 1.52]}, "height_over_the_clean_face's_outermost_heavy_atom_ang": 1.9, "binding_energy_eV": {"r²SCAN": 285.19, "RPBE": 285.25, "PBEsol": 285.26}, "shifts": [{"from": "free AlMe2(OiPr)'s C bonded to H, O and 2 C", "eV": {"r²SCAN": -0.99, "RPBE": -1.07, "PBEsol": -0.94}, "initial-state_part_in_r²SCAN_eV": 1.05, "final-state_part_in_r²SCAN_eV": -2.04}], "in_r²SCAN": {"bader_charge_without_and_with_the_hole_e": [0.47, -0.6], "species'_gain_of_bader_electrons_with_the_hole": 0.37, "correction_for_the_hole's_images_already_included_eV": -0.11}}, {"line": "C 1s", "atom": "C4", "which_is": "C in AlMe2(OiPr), bonded to 3 H and Al", "atoms_like_it_with_itself": 2, "bond_lengths_ang": {"H": [1.09, 1.09, 1.1], "Al": [1.96]}, "height_over_the_clean_face's_outermost_heavy_atom_ang": 2.5, "binding_energy_eV": {"r²SCAN": 282.33, "RPBE": 282.52, "PBEsol": 282.47}, "shifts": [{"from": "free AlMe2(OiPr)'s C bonded to 3 H and Al", "eV": {"r²SCAN": -1.53, "RPBE": -1.57, "PBEsol": -1.47}, "initial-state_part_in_r²SCAN_eV": 0.16, "final-state_part_in_r²SCAN_eV": -1.69}], "in_r²SCAN": {"bader_charge_without_and_with_the_hole_e": [-0.69, -1.36], "species'_gain_of_bader_electrons_with_the_hole": 0.27, "correction_for_the_hole's_images_already_included_eV": -0.21}}, {"line": "C 1s", "atom": "C5", "which_is": "C in AlMe2(OiPr), bonded to 3 H and C", "atoms_like_it_with_itself": 2, "bond_lengths_ang": {"H": [1.09, 1.09, 1.09], "C": [1.52]}, "height_over_the_clean_face's_outermost_heavy_atom_ang": 2.7, "binding_energy_eV": {"r²SCAN": 283.78, "RPBE": 283.93, "PBEsol": 283.84}, "shifts": [{"from": "free AlMe2(OiPr)'s C bonded to 3 H and C", "eV": {"r²SCAN": -0.81, "RPBE": -0.86, "PBEsol": -0.75}, "initial-state_part_in_r²SCAN_eV": 0.8, "final-state_part_in_r²SCAN_eV": -1.61}], "in_r²SCAN": {"bader_charge_without_and_with_the_hole_e": [0.03, -1.1], "species'_gain_of_bader_electrons_with_the_hole": 0.3, "correction_for_the_hole's_images_already_included_eV": -0.23}}, {"line": "Ir 4f7/2", "atom": "Ir6", "which_is": "surface Ir bonded to 9 Ir, and to O of the species", "atoms_like_it_with_itself": 1, "bond_lengths_ang": {"Ir": "2.71 to 2.75", "species O": [2.13]}, "height_over_the_clean_face's_outermost_heavy_atom_ang": -1.2, "binding_energy_eV": {"r²SCAN": 60.54, "RPBE": 60.54, "PBEsol": 60.56}, "shifts": [{"from": "the substrate's own line", "eV": {"r²SCAN": -0.27, "RPBE": -0.27, "PBEsol": -0.25}, "initial-state_part_in_r²SCAN_eV": -0.31, "final-state_part_in_r²SCAN_eV": 0.04}], "in_r²SCAN": {"bader_charge_without_and_with_the_hole_e": [0.19, 0.02], "correction_for_the_hole's_images_already_included_eV": 0.0}}, {"line": "O 1s", "atom": "O7", "which_is": "surface O bonded to 3 Ir, and to Al of the species", "atoms_like_it_with_itself": 1, "bond_lengths_ang": {"Ir": [2.09, 2.09, 2.15], "species Al": [1.86]}, "height_over_the_clean_face's_outermost_heavy_atom_ang": 0.1, "binding_energy_eV": {"r²SCAN": 530.47, "RPBE": 530.57, "PBEsol": 530.79}, "in_r²SCAN": {"bader_charge_without_and_with_the_hole_e": [-1.1, -0.79], "correction_for_the_hole's_images_already_included_eV": 0.0}}], "agreement_of_the_functionals": {"shifts_whose_sign_they_agree_on": 6, "shifts_whose_sign_they_disagree_on": 0, "their_mean_span": "0.10 eV, or 11% of the shifts' mean size"}, "clean_face's_top_atoms'_binding_energies_in_r²SCAN_eV": ["O bonded to 3 Ir, 0.0 Å deep: 530.22", "Ir bonded to O and 9 Ir, 1.2 Å deep: 60.71", "Ir bonded to 9 Ir, 1.3 Å deep: 60.08", "Ir bonded to 12 Ir, 3.4 Å deep: 60.88"], "structure": {"about": "In Å, with z along the outward normal. The atoms with lines are numbered, and the rest of the species and the slab's nearest atoms follow.", "cell_ang": [[10.844, 0.0, 0.0], [-5.422, 9.391, 0.0], [0.0, 0.0, 22.0]], "atoms": ["Al1 0.00 0.00 0.00", "O2 1.50 -0.86 -0.72", "C3 2.49 -1.45 0.19", "C4 0.46 1.72 0.82", "C5 3.14 -0.36 1.03", "Ir6 1.77 -1.01 -2.82", "O7 -0.84 0.50 -1.59", "C -1.29 -1.25 0.78", "H -1.18 -1.38 1.86", "H -1.24 -2.25 0.34", "H -2.31 -0.88 0.61", "H -0.36 2.43 0.67", "H 1.35 2.18 0.37", "H 0.63 1.66 1.90", "C 1.85 -2.52 1.05", "H 2.63 -3.05 1.60", "H 1.32 -3.25 0.44", "H 1.16 -2.09 1.77", "H 3.25 -1.90 -0.45", "H 3.52 0.45 0.41", "H 2.44 0.04 1.77", "H 3.98 -0.80 1.58", "Ir -0.94 -1.10 -2.92", "Ir 0.50 1.39 -2.92", "Ir -2.31 1.35 -2.90", "O 4.52 0.55 -1.66", "O 1.79 -4.16 -1.66", "Ir 0.38 -3.36 -2.87", "Ir 3.11 1.38 -2.87", "Ir 1.80 -2.57 -5.08", "Ir 3.14 -0.25 -5.08", "Ir 3.21 -3.35 -2.87", "Ir 4.52 -1.08 -2.87", "Ir 0.45 -0.24 -5.11", "Ir -0.91 3.67 -2.94", "Ir -3.62 -1.02 -2.94", "Ir -2.22 -3.35 -2.87", "Ir 1.80 3.63 -2.87"]}, "run_times": ["the ground state of a slab in VASP, in PBEsol and then RPBE and then r²SCAN (88 atoms): 2,475 s on 16 vCPUs (AMD EPYC).", "a core hole of a slab in VASP, in PBEsol and then RPBE and then r²SCAN, 7 runs (88 atoms): 2,088 to 4,109 s each on 16 vCPUs (AMD EPYC, Intel Xeon)."]}